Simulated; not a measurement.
{"material": "ZrO2 with Zn on 3.12% of the cation sites and compensating vacancies on 1.56% of the O sites, as a (001) film at -2% biaxial strain", "series": ["ZrO2 with 1 X on cation sites and 1 anion vacancy, in a cell of 32 formula units, as a (001) film at -2% strain: the element X changes", "ZrO2 with 1 Zn on cation sites and 1 anion vacancy, in a cell of 32 formula units, as a (001) film: the strain changes"], "method": "Plane-wave PAW DFT in our DFT code, with static nuclei, in a neutral periodic cell of 32 formula units, Zr31ZnO63. Structures were searched with the learned potential PET-MAD, which also proposed the steps, and relaxed on r²SCAN+rVV10's forces at the k-point (¼, ¼, ¼). Values in r²SCAN, PBEsol and LDA are each relaxed again in that functional, on its own lattice, and HSE06's are single points on the r²SCAN+rVV10 structures. Energies, gaps and charges are taken on four k-points that include Γ, after a search for lower electronic states, which also tries spin in the main method, and in the others if the gap is narrow. A gap is between the last filled and the first empty level there, a defect's included. The smooth cutoff is centred at 570 eV, or 510 eV in HSE06. The film is a bulk cell with no surfaces, whose plane is held at this strain from the same composition's stress-free polar phase (positive is tensile). It can stretch and shear out of that plane. The polar phase's long axis is a, its polar and spacer layers alternate along b, and its polar axis is c. Space groups are those of the pure oxides. Each phase was tested for a plateau by relaxing its atoms further, towards 0.001 eV/Å, and then its cell if they moved, and any fall of over 0.5 meV per formula unit was kept. The cations are in one fixed quasi-random arrangement. Coordinations are Hoppe's effective ones, with their weighted bond lengths. PET-MAD tried each compensating vacancy or guest anion on each site in turn, separately in each stress-free phase. The search for the tetragonal phase leans against forms in which Hf and Zr lose their eighth bond, and of two searches for a sevenfold phase, one that keeps it whole is preferred to one that half collapses. Each rival phase is clamped to the same plane, in the lowest of the orientations that fit it best. The polar phase has the film's named orientation, and is listed again in its own lowest one, which is the fair match for its rivals. Lattices are in the first one's axes. The orientations that are tried follow the pure phase's shape and symmetry, so with dopants or vacancies an untried one can lie lower. The other methods keep the main one's orientations, which needn't be their lowest, as the functionals differ in how far they favour a denser one. A phase that wasn't found may last in an orientation that fits less well. Two cells' levels are lined up by the mean electrostatic potential at their O atoms. There is no vibrational, surface or interface energy.", "known_errors": ["The checks against measurements give mean differences, for r²SCAN+rVV10 unless another method is named. Our marks were set beforehand. A value's is in brackets, and changes between compositions or stresses have to be within 50% of their size, with 80% going the right way.", "The polar phase's lattice constants, against measured ones of HfO2 with Ce, Y or Zr and of ZrO2: 0.6% off on 16 values (mark 1%). This met our marks.", "The HSE06 gap, against a film of Hf0.5Zr0.5O2: 6% too high on 1 value (mark 10%). This met our marks.", "The tetragonal phase's energy over the monoclinic's at 0 K, against the heats of that change in hot HfO2 and ZrO2: 28% too high on 2 values (mark 30%); the change is 98% off. This missed our marks.", "Whether the dopants with which one lab found a high remanent polarisation (Y, La, Sr, Ba, Nd, Sm and Er) favour polar over monoclinic HfO2, at 6.25%, more than those with a low one (Al, Ga, In, Mg, Co and Ni): 42 of 42 pairs go the right way. This met our marks. The order within either group wasn't tested.", "Which way HfO2's phases move with more Y, Sr, Ba, Mg or Ce, against experiment: 5 of 6 go the right way. This met our marks. The wrong one is Mg's.", "Other dopants weren't checked, nor the effects of vacancies or strain.", "VASP's r²SCAN+rVV10 differs by 6% on 23 energies (of 36 meV per formula unit on average).", "In undoped crystals, on 33 energies (of 47 meV per formula unit on average), the differences from the RPA are 6% for r²SCAN+rVV10, 33% for r²SCAN, 13% for PBEsol, 35% for LDA and 50% for HSE06.", "A doped cell's stress-free phases are searched twice, the second time harder. So a lower form may remain.", "Another quasi-random arrangement of the dopants changed 84 energies between phases by 24% on average, and 28 meV per formula unit at most."], "energy_over_the_polar_phase_meV_per_formula_unit": {"monoclinic (P2₁/c)": {"r²SCAN+rVV10": -24.7, "r²SCAN": -39.3, "PBEsol": -39.7, "LDA": -26.2, "HSE06": -48.0, "methods_agree_on_the_sign": "yes"}, "antipolar orthorhombic (Pbca)": {"r²SCAN+rVV10": -39.5, "r²SCAN": -34.1, "PBEsol": -35.3, "LDA": -39.2, "HSE06": -30.8, "methods_agree_on_the_sign": "yes"}, "tetragonal (P4₂/nmc)": {"r²SCAN+rVV10": 4.9, "r²SCAN": 10.1, "PBEsol": 4.4, "LDA": -14.7, "HSE06": 10.9, "methods_agree_on_the_sign": "no"}, "best-oriented polar": {"r²SCAN+rVV10": -24.0, "r²SCAN": -22.7, "PBEsol": -22.8, "LDA": -24.7, "HSE06": -22.1, "methods_agree_on_the_sign": "yes"}}, "lowest_of_these": {"r²SCAN+rVV10": "antipolar", "r²SCAN": "monoclinic", "PBEsol": "monoclinic", "LDA": "antipolar", "HSE06": "monoclinic"}, "changes": {"from": "ZrO2 with Zn on 3.12% of the cation sites and compensating vacancies on 1.56% of the O sites, as a (001) film at 0% biaxial strain", "the monoclinic (P2₁/c) phase's energy over that of the polar phase in the film's named orientation, in meV per formula unit": {"r²SCAN+rVV10": 5.1, "r²SCAN": 3.3, "PBEsol": 6.2, "LDA": 8.1, "HSE06": 4.7, "methods_agree_on_the_sign": "yes"}, "the antipolar orthorhombic (Pbca) phase's energy over that of the polar phase in the film's named orientation, in meV per formula unit": {"r²SCAN+rVV10": -31.3, "r²SCAN": -30.4, "PBEsol": -29.5, "LDA": -31.0, "HSE06": -29.4, "methods_agree_on_the_sign": "yes"}, "the tetragonal (P4₂/nmc) phase's energy over that of the polar phase in the film's named orientation, in meV per formula unit": {"r²SCAN+rVV10": -13.3, "r²SCAN": -10.9, "PBEsol": -14.4, "LDA": -21.8, "HSE06": -12.2, "methods_agree_on_the_sign": "yes"}, "the best-oriented polar phase's energy over that of the polar phase in the film's named orientation, in meV per formula unit": {"r²SCAN+rVV10": -24.0, "r²SCAN": -22.7, "PBEsol": -22.8, "LDA": -24.7, "HSE06": -22.1, "methods_agree_on_the_sign": "yes"}, "the polar phase's gap, in eV": {"r²SCAN+rVV10": 0.06, "r²SCAN": 0.05, "PBEsol": 0.03, "LDA": 0.05, "HSE06": 0.04, "methods_agree_on_the_sign": "too close to tell"}, "the polar phase's last filled and first empty levels, in eV": {"HSE06": [-0.01, 0.04]}}, "phases": {"polar orthorhombic (Pca2₁)": {"search": "PET-MAD relaxed 17 starts, of which 17 kept this phase, and r²SCAN+rVV10 refined 1.", "r²SCAN+rVV10": {"a_b_c_A": [5.158, 4.957, 5.163], "volume_per_cation_site_A3": 33.0, "by_element": {"Zn": {"coordination": 5.1, "bond_A": 2.087, "bader_charge_e": 1.37}, "Zr": {"coordination": 6.7, "bond_A": 2.128, "bader_charge_e": 2.68}, "O": {"coordination": 3.4, "bond_A": 2.125, "bader_charge_e": -1.34}}, "mean_anion_shifts_from_fluorite_A": {"tetragonal_along_a": 0.333, "polar_along_c": 0.292, "antipolar_along_c": 0.293}, "mean_stress_in_the_plane_GPa": -9.2, "rms_shift_from_the_pure_phase_A": 0.09}, "r²SCAN": {"a_b_c_A": [5.174, 4.968, 5.175]}, "PBEsol": {"a_b_c_A": [5.146, 4.948, 5.152]}, "LDA": {"a_b_c_A": [5.101, 4.913, 5.116]}, "gap_eV": {"r²SCAN+rVV10": 3.92, "r²SCAN": 3.98, "PBEsol": 3.51, "LDA": 3.49, "HSE06": 5.08}, "lowest_sites_found": [{"what": "anion vacancy", "bonded_sites": ["Zn", "Zr", "Zr"], "nearest_dopant_A": 2.0}]}, "monoclinic (P2₁/c)": {"search": "PET-MAD relaxed 20 starts, of which 20 kept this phase, and r²SCAN+rVV10 refined 4.", "r²SCAN+rVV10": {"a_b_c_A": [5.158, 4.957, 5.367], "angles_deg": [97.9, 89.9, 90.0], "volume_per_cation_site_A3": 33.98, "by_element": {"Zn": {"coordination": 5.5, "bond_A": 2.102, "bader_charge_e": 1.37}, "Zr": {"coordination": 6.6, "bond_A": 2.12, "bader_charge_e": 2.67}, "O": {"coordination": 3.4, "bond_A": 2.119, "bader_charge_e": -1.34}}, "mean_stress_in_the_plane_GPa": -9.2}, "r²SCAN": {"a_b_c_A": [5.174, 4.968, 5.399], "angles_deg": [98.1, 89.9, 90.0]}, "PBEsol": {"a_b_c_A": [5.146, 4.948, 5.373], "angles_deg": [98.3, 89.9, 90.0]}, "LDA": {"a_b_c_A": [5.101, 4.913, 5.325], "angles_deg": [98.3, 89.9, 90.0]}, "gap_eV": {"r²SCAN+rVV10": 4.13, "r²SCAN": 4.15, "PBEsol": 3.57, "LDA": 3.56, "HSE06": 5.26}, "last_filled_and_first_empty_levels'_shifts_from_the_polar_phase_eV": {"HSE06": [-0.09, 0.09]}, "lowest_sites_found": [{"what": "anion vacancy", "bonded_sites": ["Zn", "Zr", "Zr"], "nearest_dopant_A": 2.0}]}, "antipolar orthorhombic (Pbca)": {"search": "PET-MAD relaxed 18 starts, of which 18 kept this phase, and r²SCAN+rVV10 refined 1.", "r²SCAN+rVV10": {"a_b_c_A": [5.158, 4.957, 5.262], "angles_deg": [89.6, 89.8, 90.0], "volume_per_cation_site_A3": 33.64, "by_element": {"Zn": {"coordination": 5.7, "bond_A": 2.142, "bader_charge_e": 1.37}, "Zr": {"coordination": 6.7, "bond_A": 2.145, "bader_charge_e": 2.69}, "O": {"coordination": 3.4, "bond_A": 2.143, "bader_charge_e": -1.34}}, "mean_stress_in_the_plane_GPa": 0.0}, "r²SCAN": {"a_b_c_A": [5.174, 4.968, 5.271], "angles_deg": [89.6, 89.8, 90.0]}, "PBEsol": {"a_b_c_A": [5.146, 4.948, 5.25], "angles_deg": [89.6, 89.8, 90.0]}, "LDA": {"a_b_c_A": [5.101, 4.913, 5.212], "angles_deg": [89.6, 89.8, 90.0]}, "gap_eV": {"r²SCAN+rVV10": 3.96, "r²SCAN": 4.04, "PBEsol": 3.55, "LDA": 3.51, "HSE06": 5.13}, "last_filled_and_first_empty_levels'_shifts_from_the_polar_phase_eV": {"HSE06": [-0.11, -0.06]}, "lowest_sites_found": [{"what": "anion vacancy", "bonded_sites": ["Zn", "Zr", "Zr"], "nearest_dopant_A": 2.0}]}, "tetragonal (P4₂/nmc)": {"search": "PET-MAD relaxed 18 starts, of which 18 kept this phase, and r²SCAN+rVV10 refined 2.", "r²SCAN+rVV10": {"a_b_c_A": [5.158, 4.957, 5.211], "angles_deg": [90.1, 89.9, 90.0], "volume_per_cation_site_A3": 33.31, "by_element": {"Zn": {"coordination": 3.7, "bond_A": 1.976, "bader_charge_e": 1.36}, "Zr": {"coordination": 6.6, "bond_A": 2.146, "bader_charge_e": 2.69}, "O": {"coordination": 3.3, "bond_A": 2.142, "bader_charge_e": -1.35}}, "mean_stress_in_the_plane_GPa": -2.8, "rms_shift_from_the_pure_phase_A": 0.1, "share_of_Hf_and_Zr_with_eight_bonds_of_those_that_vacancies_allow": 1}, "r²SCAN": {"a_b_c_A": [5.174, 4.968, 5.238]}, "PBEsol": {"a_b_c_A": [5.146, 4.948, 5.191], "angles_deg": [90.1, 89.9, 90.0]}, "LDA": {"a_b_c_A": [5.101, 4.913, 5.122], "angles_deg": [90.2, 89.8, 90.0]}, "gap_eV": {"r²SCAN+rVV10": 4.32, "r²SCAN": 4.37, "PBEsol": 3.86, "LDA": 3.81, "HSE06": 5.49}, "last_filled_and_first_empty_levels'_shifts_from_the_polar_phase_eV": {"HSE06": [-0.11, 0.29]}, "lowest_sites_found": [{"what": "anion vacancy", "bonded_sites": ["Zn", "Zr", "Zr", "Zr"], "nearest_dopant_A": 2.1}]}, "best-oriented polar": {"search": "PET-MAD relaxed 18 starts, of which 18 kept this phase, and r²SCAN+rVV10 refined 1.", "r²SCAN+rVV10": {"a_b_c_A": [5.158, 4.957, 5.286], "angles_deg": [89.7, 89.9, 90.0], "volume_per_cation_site_A3": 33.79, "by_element": {"Zn": {"coordination": 4.8, "bond_A": 2.078, "bader_charge_e": 1.36}, "Zr": {"coordination": 6.6, "bond_A": 2.14, "bader_charge_e": 2.69}, "O": {"coordination": 3.4, "bond_A": 2.138, "bader_charge_e": -1.34}}, "mean_stress_in_the_plane_GPa": -1.3}, "r²SCAN": {"a_b_c_A": [5.174, 4.968, 5.302], "angles_deg": [89.7, 89.9, 90.0]}, "PBEsol": {"a_b_c_A": [5.146, 4.948, 5.273], "angles_deg": [89.7, 89.9, 90.0]}, "LDA": {"a_b_c_A": [5.101, 4.913, 5.23], "angles_deg": [89.7, 90.0, 90.0]}, "gap_eV": {"r²SCAN+rVV10": 3.89, "r²SCAN": 3.96, "PBEsol": 3.5, "LDA": 3.47, "HSE06": 5.07}, "last_filled_and_first_empty_levels'_shifts_from_the_polar_phase_eV": {"HSE06": [-0.02, -0.04]}}, "non-polar orthorhombic (Pbcn)": {"not_found": "It wasn't found without stress, so it wasn't tried as a film."}}, "r²SCAN+rVV10_structure_of_the_polar_phase": {"cell_A": [[10.317, 0.0, 0.0], [0.0, 9.915, 0.0], [-0.011, -0.004, 10.326]], "fractional_positions": {"Zn": "0.0264 0.0223 0.0146", "Zr": "0.0175 0.0095 0.4952; 0.9861 0.2381 0.2458; 0.9850 0.2378 0.7491; 0.0146 0.5133 0.0008; 0.0168 0.5057 0.4977; 0.9844 0.7417 0.2532; 0.9903 0.7366 0.7359; 0.2333 0.0109 0.2497; 0.2275 0.0111 0.7528; 0.2644 0.2398 0.9981; 0.2667 0.2396 0.4994; 0.2334 0.5103 0.2481; 0.2346 0.5070 0.7516; 0.2611 0.7466 0.9978; 0.2672 0.7417 0.5003; 0.5177 0.0114 0.9986; 0.5173 0.0102 0.4994; 0.4842 0.2401 0.2496; 0.4839 0.2384 0.7480; 0.5102 0.5060 0.0011; 0.5165 0.5089 0.5019; 0.4814 0.7409 0.2513; 0.4827 0.7416 0.7503; 0.7373 0.0120 0.2452; 0.7379 0.0112 0.7476; 0.7707 0.2370 0.9965; 0.7673 0.2397 0.4982; 0.7348 0.5044 0.2525; 0.7353 0.5084 0.7560; 0.7493 0.7376 0.0124; 0.7640 0.7404 0.5015", "O": "0.1354 0.1512 0.1281; 0.1204 0.1492 0.3754; 0.1308 0.1450 0.6232; 0.1259 0.1584 0.8707; 0.0633 0.4154 0.1816; 0.1863 0.4116 0.4312; 0.0665 0.4113 0.6809; 0.1863 0.4178 0.9379; 0.1283 0.6524 0.1241; 0.1199 0.6465 0.3756; 0.1331 0.6441 0.6228; 0.1138 0.6470 0.8721; 0.0629 0.9158 0.2037; 0.1896 0.9146 0.4371; 0.0634 0.9117 0.6775; 0.1559 0.9054 0.9292; 0.3838 0.1037 0.1235; 0.3704 0.1032 0.3748; 0.3807 0.1018 0.6251; 0.3694 0.1000 0.8752; 0.3163 0.3396 0.1834; 0.4372 0.3367 0.4349; 0.3162 0.3379 0.6821; 0.4350 0.3364 0.9296; 0.3785 0.6054 0.1253; 0.3687 0.6029 0.3758; 0.3822 0.6037 0.6262; 0.3647 0.6063 0.8765; 0.3154 0.8407 0.1794; 0.4363 0.8380 0.4322; 0.3127 0.8374 0.6866; 0.4313 0.8421 0.9320; 0.6327 0.1469 0.1231; 0.6207 0.1455 0.3729; 0.6313 0.1473 0.6233; 0.6201 0.1461 0.8739; 0.5643 0.4109 0.1835; 0.6851 0.4112 0.4330; 0.5671 0.4127 0.6865; 0.6869 0.4160 0.9367; 0.6262 0.6418 0.1304; 0.6179 0.6461 0.3774; 0.6336 0.6454 0.6296; 0.6118 0.6455 0.8801; 0.5701 0.9068 0.1757; 0.6866 0.9113 0.4297; 0.5665 0.9112 0.6812; 0.6961 0.9115 0.9315; 0.8837 0.1030 0.1198; 0.8705 0.1026 0.3715; 0.8817 0.1034 0.6205; 0.8706 0.1048 0.8701; 0.8159 0.3357 0.1807; 0.9349 0.3372 0.4293; 0.8144 0.3396 0.6803; 0.9304 0.3500 0.9228; 0.8770 0.6028 0.1261; 0.8676 0.6032 0.3769; 0.8828 0.6001 0.6266; 0.8694 0.6398 0.8808; 0.8186 0.8393 0.1767; 0.9360 0.8338 0.4390; 0.8186 0.8380 0.6860"}}, "run_times": ["one phase's search with PET-MAD, and its r²SCAN+rVV10 relaxations in our DFT code, 10 runs (95 atoms): 318 to 1,522 s each on 8 vCPUs (AMD EPYC).", "tighter r²SCAN+rVV10 relaxations of the phases in our DFT code, 6 runs (95 atoms): 47 to 78 s each on 8 vCPUs (AMD EPYC, AMD EPYC 9755).", "one phase's r²SCAN+rVV10 relaxations in our DFT code as a clamped film, with starts and steps from PET-MAD, 5 runs (95 atoms): 116 to 295 s each on 8 vCPUs (AMD EPYC, AMD EPYC 9755).", "r²SCAN+rVV10 single points in our DFT code, with a search for lower electronic states and Bader charges (95 atoms): 1,705 s on 8 vCPUs (AMD EPYC 9755).", "the phases, bands and saddle relaxed again in r²SCAN, in our DFT code, with steps from PET-MAD (95 atoms): 1,847 s on 8 vCPUs (AMD EPYC 9755).", "tighter r²SCAN relaxations of the phases in our DFT code (95 atoms): 246 s on 8 vCPUs (AMD EPYC 9755).", "r²SCAN single points in our DFT code, with a search for lower electronic states (95 atoms): 767 s on 8 vCPUs (AMD EPYC 9755).", "the phases, bands and saddle relaxed again in PBEsol, in our DFT code, with steps from PET-MAD (95 atoms): 1,451 s on 8 vCPUs (AMD EPYC 9755).", "tighter PBEsol relaxations of the phases in our DFT code (95 atoms): 166 s on 8 vCPUs (AMD EPYC 9755).", "PBEsol single points in our DFT code, with a search for lower electronic states (95 atoms): 190 s on 8 vCPUs (AMD EPYC 9755).", "the phases, bands and saddle relaxed again in LDA, in our DFT code, with steps from PET-MAD (95 atoms): 1,537 s on 8 vCPUs (AMD EPYC 9755).", "tighter LDA relaxations of the phases in our DFT code (95 atoms): 193 s on 8 vCPUs (AMD EPYC 9755).", "LDA single points in our DFT code, with a search for lower electronic states (95 atoms): 142 s on 8 vCPUs (AMD EPYC 9755).", "HSE06 single points in our DFT code, with a search for lower electronic states (95 atoms): 58 s on one H100."]}